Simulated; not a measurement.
{"property": "core-level binding energies and their shifts (XPS)", "surface": "α-cristobalite SiO₂(101) with 4.9 single silanols per nm²", "species": "SiCl2 (silicon dichloride), after a reaction on the surface. It has become Cl2HOSi (with OH from the slab, bonded to the surface's Si). Within the slab 1 Si–O bond opened.", "structure_from": "r²SCAN+rVV10 in our DFT code relaxed it, after a search with a learned potential. That search was for the whole adsorbate and met this product on the way, so other products may lie lower, and the barrier to it wasn't calculated. In that functional it lies at -1.90 eV from the clean slab and the free adsorbate.", "series": ["Core levels of the products of the adsorption of SiClx on α-cristobalite SiO₂(101) with 4.9 single silanols per nm², changing the number of Cl", "Core levels of the products of the adsorption of SiCl2 on hydroxylated crystalline oxides, changing the oxide", "Core levels of the products of the adsorption of SiCl2 on hydroxylated SiO₂, changing its form and face", "Core levels of the products of the adsorption of SiCl2 on the metals, nitrides and oxides that meet in selective deposition, changing the surface"], "slab": "The slab was cut from the bulk crystal, with two sheets of tetrahedra. Its lowest layers are held at the bulk's places, and their cut bonds are capped with H. Its top was annealed with the learned potential PET-MAD-S 1.6, and r²SCAN+rVV10 then chose among several forms. Here its cell has 64 O, 33 Si, 16 H and 2 Cl in all, on 1.63 nm², which makes 0.61 of the added species per nm².", "definition": "A binding energy is the energy that takes one electron out of that atom's core shell, with the other electrons relaxed and the nuclei held, as in the main line of an X-ray photoelectron spectrum (XPS). It counts from the clean face's vacuum level, with the substrate's own lines held where they are on the clean face, as spectra are aligned in practice. A measured spectrum counts from the sample's Fermi level, and so lies several eV lower, so it's the distances between the lines here, the substrate's included, that compare with one. A shift is this line less the other, so that a positive one is a higher binding energy. Its initial-state part is the change in the depth of the shell's Kohn–Sham level without a hole, and its final-state part is the rest, which is negative where the hole is better screened. Satellites, multiplets and vibrations are left out.", "method": "Plane-wave PAW DFT in VASP 6.6.1, in r²SCAN, HSE06 and PBEsol, all on that one structure, with a cutoff of 450 eV, real-space projectors, Gaussian smearing of 0.05 eV, the Γ point, and the Coulomb kernel cut off across the vacuum. The PAW files are O, Si_GW, H and Cl_GW. Each energy is the difference of two self-consistent total energies, with and without the hole (ΔSCF). The hole is spherical and has no spin, and the rest of the core is frozen. The runs have no spin. The electron leaves the slab. Our own classical correction turns the thin slab, with a hole in every cell, into a thick solid with one hole. It treats the hole as a charge in a layered dielectric (after Komsa and Pasquarello, Phys. Rev. Lett. 110, 095505, 2013), whose permittivity is the slab's own answer to a field in r²SCAN. With a hole the bands' fillings are held, with few or no empty bands, so VASP's warnings of too few bands and of their order are expected. The energy is minimised until a step gains under 3 meV, or for at most 16 steps (twice, if those still gain over 30), in PBEsol from the ground state's orbitals, and then in each other functional from the last one's. That aims at the state which grows out of the ground state, though where the hole pulls an empty level down, electrons can drift into it. Charges are Bader's, from critic2, and count the hole's own. They're only a rough guide to a shift, since a hole makes its atom's basin swell, and the border between two atoms of one element moves easily. So a species' gain of Bader electrons overstates what the hole draws from the slab, most of all where its atom is bonded to the surface. A bond here is a distance within about 0.4 Å of the sum of two covalent radii.", "scale": "The calculation gives only differences, so each functional is made to match one measured line of each element, which no shift depends on: Si 2p3/2 at 107.1 eV in SiH4 gas (our estimate from the 107.3 eV that Ozaki et al., 2016 give for Si 2p, which we take for the doublet's centre); Cl 2p3/2 at 207.39 eV in HCl gas (as given by Beach, 1985); O 1s at 539.9 eV in H2O gas (as given by Ozaki et al., 2016).", "known_errors": "Our lab check was on OH, water and small molecules on oxides, half of them on TiO₂. r²SCAN missed 14 measured shifts between two lines of one element in one sample by 0.30 eV on average, or 11% of their mean size (HSE06 by 0.31 eV and PBEsol by 0.29 eV), and by 1.1 at most, and had the right sign in 14 of the 14 of 0.2 eV or more. It missed 4 distances between lines of unlike elements by 0.34 eV on average, or 0.16% (HSE06 by 0.26 eV and PBEsol by 0.53 eV), and by 0.5 at most. That met our own marks. It had no case like this one, with such a species on this sort of substrate, so these values' errors may be larger. On the molecules by which we chose the PAW files, r²SCAN's shifts differed on average from those of all-electron PySCF, whose whole core relaxes, by 0.18 eV for Si (7%; 6 molecules; 0.11 eV in the final-state part alone), 0.09 eV for Cl (3%; 7 molecules; 0.03 eV in the final-state part alone) and 0.03 eV for O (2%; 8 molecules; 0.05 eV in the final-state part alone). In tests on a few insulators and semiconductors, a line moved by 0.03 eV on average and 0.16 at most with the holes twice as far apart, at the same coverage (21 holes, in PBEsol); by 0.03 eV on average and 0.10 at most with a thicker slab (9 holes, in PBEsol); by 0.01 eV on average and 0.08 at most with a finer k-mesh (15 holes, in PBEsol); by 0.03 eV on average and 0.13 at most with a cutoff of 600 eV and exact projectors (9 holes, in r²SCAN). Between our thin slabs of one compound, the distance of the substrate's own lines from each other varies by up to about 0.4 eV (0.7 in SrTiO₃). No shift of a surface species from a free molecule was checked against measurements, and such a one also has the error of the face's vacuum level. The lines are for this coverage, and include the field of the species in the other cells. In three PBEsol tests outside metals, a quarter of the coverage moved a line by 0.14 to 0.37 eV, or 14 to 27% of the species' change to the vacuum level. A line also depends on its structure: bonds 0.02 Å shorter moved one molecule's Hf 4f by 0.22 eV.", "substrate": {"about": "Its own lines are of a hole on one atom near the clean slab's middle, which is only 4 Å under its outermost atoms, moved by their initial-state shifts to the mean of that element's atoms there.", "binding_energy_eV": {"Si 2p3/2": {"r²SCAN": 108.64, "HSE06": 108.69, "PBEsol": 108.4}, "O 1s": {"r²SCAN": 537.97, "HSE06": 537.95, "PBEsol": 537.94}}, "electronic_permittivity_in_the_slab's_middle_in_r²SCAN": 2.2, "change_of_the_vacuum_level_from_the_clean_face's_in_r²SCAN_eV": 0.12}, "lines": [{"line": "Si 2p3/2", "atom": "Si1", "which_is": "Si in Cl2Si, bonded to 2 Cl, and to O and Si of the surface", "atoms_like_it_with_itself": 1, "bond_lengths_ang": {"Cl": [2.04, 2.05], "surface O": [1.63], "surface Si": [2.33]}, "height_over_the_clean_face's_outermost_heavy_atom_ang": 0.8, "binding_energy_eV": {"r²SCAN": 108.13, "HSE06": 108.25, "PBEsol": 108.01}, "shifts": [{"from": "the substrate's own line", "eV": {"r²SCAN": -0.51, "HSE06": -0.44, "PBEsol": -0.4}, "initial-state_part_in_r²SCAN_eV": 0.06, "final-state_part_in_r²SCAN_eV": -0.57}, {"from": "free SiCl2's Si bonded to 2 Cl", "eV": {"r²SCAN": -1.09, "HSE06": -1.18, "PBEsol": -1.22}, "initial-state_part_in_r²SCAN_eV": 0.08, "final-state_part_in_r²SCAN_eV": -1.17}], "in_r²SCAN": {"bader_charge_without_and_with_the_hole_e": [2.12, 1.62], "species'_gain_of_bader_electrons_with_the_hole": 0.8, "correction_for_the_hole's_images_already_included_eV": 2.14}}, {"line": "Cl 2p3/2", "atom": "Cl2", "which_is": "Cl in Cl2Si, bonded to Si", "atoms_like_it_with_itself": 2, "bond_lengths_ang": {"Si": [2.04]}, "height_over_the_clean_face's_outermost_heavy_atom_ang": 1.7, "binding_energy_eV": {"r²SCAN": 205.56, "HSE06": 205.57, "PBEsol": 205.52}, "shifts": [{"from": "free SiCl2's Cl bonded to Si", "eV": {"r²SCAN": -0.57, "HSE06": -0.52, "PBEsol": -0.63}, "initial-state_part_in_r²SCAN_eV": 0.0, "final-state_part_in_r²SCAN_eV": -0.57}], "in_r²SCAN": {"bader_charge_without_and_with_the_hole_e": [-0.74, 0.03], "species'_gain_of_bader_electrons_with_the_hole": 0.52, "range_of_the_like_atoms'_initial-state_shifts_from_this_one_eV": [0.0, 0.09], "correction_for_the_hole's_images_already_included_eV": 2.19}}, {"line": "Si 2p3/2", "atom": "Si3", "which_is": "surface Si bonded to 3 O, and to Si of the species", "atoms_like_it_with_itself": 1, "bond_lengths_ang": {"O": [1.62, 1.62, 1.63], "species Si": [2.33]}, "height_over_the_clean_face's_outermost_heavy_atom_ang": -1.4, "binding_energy_eV": {"r²SCAN": 107.89, "HSE06": 107.98, "PBEsol": 107.74}, "shifts": [{"from": "the substrate's own line", "eV": {"r²SCAN": -0.76, "HSE06": -0.71, "PBEsol": -0.67}, "initial-state_part_in_r²SCAN_eV": -0.28, "final-state_part_in_r²SCAN_eV": -0.48}], "in_r²SCAN": {"bader_charge_without_and_with_the_hole_e": [2.59, 2.2], "correction_for_the_hole's_images_already_included_eV": 1.99}}, {"line": "O 1s", "atom": "O4", "which_is": "surface O bonded to H, and to Si of the species", "atoms_like_it_with_itself": 1, "bond_lengths_ang": {"H": [0.98], "species Si": [1.63]}, "hydrogen_bonds": ["accepted from O, 1.90 Å from the H", "donated to O, 1.82 Å from the H"], "height_over_the_clean_face's_outermost_heavy_atom_ang": 0.8, "binding_energy_eV": {"r²SCAN": 538.23, "HSE06": 538.22, "PBEsol": 538.2}, "shifts": [{"from": "the substrate's own line", "eV": {"r²SCAN": 0.26, "HSE06": 0.27, "PBEsol": 0.26}, "initial-state_part_in_r²SCAN_eV": 0.19, "final-state_part_in_r²SCAN_eV": 0.07}], "in_r²SCAN": {"bader_charge_without_and_with_the_hole_e": [-1.48, -0.89], "correction_for_the_hole's_images_already_included_eV": 2.13}}], "agreement_of_the_functionals": {"shifts_whose_sign_they_agree_on": 5, "shifts_whose_sign_they_disagree_on": 0, "their_mean_span": "0.09 eV, or 14% of the shifts' mean size"}, "clean_face's_top_atoms'_binding_energies_in_r²SCAN_eV": ["O bonded to H and Si, 0.3 Å deep: 538.52", "Si bonded to 4 O, 1.4 Å deep: 108.74", "O bonded to 2 Si, 1.3 Å deep: 538.13", "Si bonded to 4 O, 1.8 Å deep: 108.64", "O bonded to 2 Si, 1.9 Å deep: 538.04", "Si bonded to 4 O, 2.3 Å deep: 108.73", "O bonded to 2 Si, 2.9 Å deep: 537.98", "Si bonded to 4 O, 2.9 Å deep: 108.63"], "structure": {"about": "In Å, with z along the outward normal. The atoms with lines are numbered, and the rest of the species and the slab's nearest atoms follow.", "cell_ang": [[12.857, 0.0, 0.0], [-2.052, 12.692, 0.0], [0.0, 0.0, 21.0]], "atoms": ["Si1 0.00 0.00 0.00", "Cl2 1.77 -0.53 0.87", "Si3 0.34 0.85 -2.14", "O4 -1.03 -1.27 0.04", "Cl -0.92 1.46 1.10", "H -0.67 -2.11 -0.31", "O -1.02 1.66 -2.53", "O 1.59 1.87 -2.11", "O 0.53 -0.32 -3.26", "H -2.76 -0.68 -0.50", "O 0.36 -3.40 -1.06", "O -3.42 -0.25 -1.07", "H -3.21 2.59 -0.40", "Si -2.20 1.62 -3.64", "Si 1.53 -1.53 -3.64", "Si 2.66 2.61 -3.07", "H 1.26 -3.34 -0.71", "O -2.68 -2.24 -2.66", "O 2.71 -1.52 -2.54", "O 2.15 2.36 -4.59"]}, "run_times": ["the ground state of a slab in VASP, in PBEsol and then r²SCAN and then HSE06, with its answer to a field (115 atoms): 1,182 s on 16 vCPUs (AMD EPYC).", "a core hole of a slab in VASP, in PBEsol and then r²SCAN and then HSE06, 4 runs (115 atoms): 540 to 1,190 s each on 16 vCPUs (AMD EPYC, Intel Xeon)."]}